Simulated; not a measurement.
{"material": "amorphous SiO₂/largely crystalline HfO₂ with an oxide layer of 75% Rb and 25% Nb", "family": "dipole layers between amorphous silica and largely crystalline hafnia", "design": {"dopant": "Nb", "codopant": "Rb", "share": 75}, "added_cations_1e14_per_cm2": {"Nb": 1.81, "Rb": 5.44}, "method": "Learned potentials made this structure. NEP89 quenched the two films, and PET-MAD relaxed them, and then, with every mass set to 25 u, melted the middle of the stack at 5000 K, held it at 3200 K for 4.5 ps, cooled it to 1400 K in 9 ps and then to 100 K, and relaxed it. r²SCAN at 500 eV (PAW, Γ point, dipole correction) then relaxed it for up to 12 steps, towards 0.12 eV/Å. Atoms tagged 0 stayed where the potentials put them, and those tagged 2 moved as one body. The undoped stacks' and crystalline oxides' values were calculated beforehand in the DFT code, with the same PAW files. A threshold shift is the vacuum step of a blank, which is the same stack with a layer of HfO₂, less this stack's.", "check_against_measurements": "This method missed its check: for six elements, differences between mean shifts were 0.32 V off, where 0.25 was allowed and predicting no change gives 0.44. That supports a large change's direction, and not its size. The other quantities are unchecked. No measured shift was compared for Nb. No measured shift was compared for Rb.", "limits": "There is no silicon channel, gate metal or fixed charge, and the layer was put at the interface by hand. The potentials have no explicit long-range electrostatics. PET-MAD's energies favour large dipoles more than r²SCAN's do, so it probably exaggerates differences between layers. The slab's free faces can set its gap. The melt's height is fixed by an assumed volume for each oxide, which the added thickness mostly repeats.", "note": "This is one small glass. Its step scatters from glass to glass by 0.6 to 1.2 V, depending on the layer, so only the mean of many is a prediction. A state's shares are as the DFT code divides it among the atoms, and another division would give other shares.", "zero_of_the_shifts": "The blank only adds HfO₂ to HfO₂, which should shift nothing, yet its vacuum step lies 0.26 ± 0.05 V from that of the stack with no layer, for an unknown cause. So the zero of these shifts is unsure by about that much, and those from the blank were mostly more negative than the measured ones.", "threshold_shift_of_all_cells_V": {"mean": -1.664, "standard_error": 0.115, "cells": 126, "mean_from_the_stack_with_no_layer": -1.396}, "r2SCAN": {"vacuum_step_hafnia_less_silica_eV": 1.203, "slab_gap_eV": 2.633, "highest_filled_state_shares": {"Si": 0.0, "O": 0.94, "Hf": 0.05, "Rb": 0.0, "Nb": 0.0}, "lowest_empty_state_shares": {"Si": 0.27, "O": 0.68, "Hf": 0.0, "Rb": 0.05, "Nb": 0.0}, "threshold_shift_V": -3.224, "largest_force_left_eV_per_angstrom": 0.09, "dopants": {"Nb": {"effective_coordination_number": 4.01, "oxygen_bond_angstrom": 1.88, "share_of_its_oxygens_on_Si": 0.0, "share_of_its_oxygens_on_Hf": 0.78}, "Rb": {"effective_coordination_number": 4.77, "oxygen_bond_angstrom": 2.898, "share_of_its_oxygens_on_Si": 0.46, "share_of_its_oxygens_on_Hf": 0.46}}, "Si_O_Si_bridges": 47, "oxygens_on_one_Si": 2, "O_O_bonds": 0}, "structure_from_the_learned_potentials": {"cell_angstrom": [10.5, 10.5, 29.0], "elements": "Si O O Si O O Si O O O O O O O O O O O Si Si O Si O O O O Si Si O O Si O O Si Si O Si O Si Si O O O O Si Si O O O O O O O Si Si O O O Si Si Si O O Si O O O Si O O O Si O Hf Hf O Hf O O O Hf O O Hf O O O O O O Hf Hf Hf O O O O Hf O Hf Hf O O Hf Hf O O Hf O Hf Hf O Hf O Hf O Hf O O O O O Hf O O Hf O O O Hf O O O O O O O O O O O Hf O Hf O Rb O Rb O O O Rb O O O Rb Rb Nb Nb Rb", "tags": "1101100101110010011011110110010001000101000001111001001000110110100010101112221221122122211212112222111212211222211211112211221211212112212211121111111111111111", "positions_angstrom": [[5.323, 9.451, 10.785], [3.452, 6.842, 9.411], [6.627, 9.704, 5.156], [9.641, 1.024, 10.734], [7.414, 6.579, 11.75], [6.718, 4.893, 7.349], [4.509, 2.993, 8.062], [5.881, 2.909, 8.918], [7.6, 8.615, 7.447], [0.404, 0.863, 11.757], [5.001, 5.632, 11.16], [6.653, 9.303, 9.86], [5.556, 5.339, 5.012], [1.045, 4.351, 5.673], [4.282, 10.014, 9.692], [8.348, 3.036, 8.013], [1.243, 9.675, 5.286], [7.33, 4.638, 10.023], [0.892, 6.493, 10.754], [0.204, 8.68, 6.063], [4.535, 8.152, 11.444], [7.604, 10.317, 12.55], [1.352, 2.525, 15.311], [0.888, 7.876, 9.906], [4.457, 6.346, 7.132], [8.229, 0.962, 11.504], [3.812, 6.779, 10.97], [7.862, 9.688, 6.232], [9.864, 2.401, 5.976], [0.763, 4.953, 10.088], [4.021, 10.445, 8.172], [7.293, 3.114, 5.564], [2.915, 6.08, 5.039], [0.754, 3.326, 9.622], [3.371, 5.82, 8.194], [4.822, 3.277, 6.483], [7.117, 3.914, 8.593], [9.714, 10.262, 9.67], [1.555, 5.878, 5.928], [6.514, 5.937, 10.563], [3.652, 4.265, 8.612], [3.831, 10.454, 5.052], [1.917, 5.953, 7.51], [3.85, 1.557, 8.262], [6.113, 4.17, 6.011], [1.899, 0.914, 11.026], [6.354, 6.891, 9.254], [10.091, 6.694, 11.745], [7.66, 0.21, 14.05], [1.891, 1.73, 5.905], [5.171, 9.845, 7.19], [1.933, 2.518, 10.427], [8.015, 0.734, 6.721], [0.844, 2.901, 6.409], [8.715, 7.538, 11.411], [9.223, 9.119, 5.554], [2.683, 10.059, 7.336], [0.941, 3.118, 8.023], [0.528, 9.347, 9.224], [7.349, 8.171, 8.967], [2.395, 0.167, 5.85], [2.337, 6.437, 11.618], [8.444, 8.906, 12.2], [8.362, 2.306, 6.542], [1.698, 10.373, 9.734], [4.749, 7.971, 5.133], [0.517, 7.113, 5.671], [4.431, 6.442, 5.518], [8.703, 7.723, 9.775], [0.293, 8.938, 7.67], [9.884, 2.551, 10.118], [5.069, 9.499, 5.591], [9.15, 4.029, 16.304], [6.442, 2.132, 19.767], [0.586, 4.129, 16.494], [3.722, 9.154, 22.168], [4.84, 7.405, 22.457], [6.205, 0.402, 23.93], [5.283, 9.158, 18.19], [3.721, 5.659, 22.169], [4.837, 0.404, 22.455], [2.875, 7.506, 16.856], [9.573, 7.322, 16.454], [7.503, 9.148, 23.558], [3.722, 2.156, 22.167], [0.089, 7.367, 20.221], [8.973, 5.651, 22.169], [6.249, 2.148, 21.971], [8.647, 0.398, 23.98], [10.189, 3.91, 20.301], [9.195, 7.444, 18.464], [2.254, 9.152, 23.562], [1.093, 5.454, 19.908], [3.398, 3.906, 23.981], [5.242, 5.669, 18.222], [7.487, 0.481, 20.031], [8.647, 3.896, 23.979], [4.837, 3.907, 22.455], [8.652, 7.4, 23.986], [7.5, 2.147, 23.556], [3.943, 0.212, 18.581], [7.78, 7.406, 20.16], [3.093, 0.663, 11.985], [2.252, 2.154, 23.557], [4.067, 7.452, 18.466], [0.956, 3.905, 23.931], [8.974, 9.148, 22.168], [1.089, 9.315, 19.778], [1.083, 8.68, 14.937], [10.091, 7.4, 22.46], [10.087, 3.899, 22.456], [1.003, 9.143, 21.978], [7.502, 5.649, 23.558], [10.367, 0.373, 20.339], [6.74, 9.186, 19.767], [3.404, 7.407, 23.988], [0.832, 2.128, 19.813], [7.521, 2.402, 18.055], [2.234, 3.637, 19.861], [4.967, 0.445, 20.289], [6.25, 9.146, 21.974], [6.21, 7.4, 23.931], [3.886, 4.154, 18.792], [0.066, 2.657, 18.048], [6.206, 3.903, 23.929], [2.252, 5.655, 23.561], [2.064, 0.709, 19.116], [0.999, 2.148, 21.973], [7.543, 3.905, 20.078], [8.813, 3.823, 18.416], [6.25, 5.65, 21.973], [4.279, 2.724, 14.68], [1.0, 5.648, 21.975], [8.014, 5.72, 18.284], [2.871, 5.996, 19.27], [3.398, 0.406, 23.98], [8.972, 2.147, 22.165], [2.988, 8.92, 19.392], [0.96, 7.399, 23.936], [0.956, 0.404, 23.93], [8.053, 8.982, 18.21], [6.609, 5.748, 19.879], [5.193, 7.378, 20.284], [10.088, 0.399, 22.456], [0.247, 5.44, 18.107], [6.959, 2.398, 15.455], [2.762, 3.827, 17.073], [7.209, 6.474, 15.66], [0.506, 8.622, 18.022], [3.447, 0.563, 16.554], [5.072, 3.962, 20.366], [3.594, 9.475, 14.16], [4.691, 2.229, 18.351], [1.103, 5.7, 15.371], [5.974, 10.224, 12.055], [9.56, 0.036, 16.255], [0.885, 3.889, 13.015], [0.998, 7.467, 16.197], [3.107, 2.302, 15.95], [4.963, 2.561, 11.895]]}, "structure_after_r2SCAN": {"cell_angstrom": [10.5, 10.5, 29.0], "elements": "Si O O Si O O Si O O O O O O O O O O O Si Si O Si O O O O Si Si O O Si O O Si Si O Si O Si Si O O O O Si Si O O O O O O O Si Si O O O Si Si Si O O Si O O O Si O O O Si O Hf Hf O Hf O O O Hf O O Hf O O O O O O Hf Hf Hf O O O O Hf O Hf Hf O O Hf Hf O O Hf O Hf Hf O Hf O Hf O Hf O O O O O Hf O O Hf O O O Hf O O O O O O O O O O O Hf O Hf O Rb O Rb O O O Rb O O O Rb Rb Nb Nb Rb", "tags": "1101100101110010011011110110010001000101000001111001001000110110100010101112221221122122211212112222111212211222211211112211221211212112212211121111111111111111", "positions_angstrom": [[5.322, 9.45, 10.798], [3.46, 6.834, 9.41], [6.627, 9.704, 5.156], [9.674, 0.996, 10.748], [7.424, 6.569, 11.733], [6.718, 4.893, 7.349], [4.509, 2.993, 8.062], [5.885, 2.907, 8.903], [7.6, 8.615, 7.447], [0.448, 0.825, 11.747], [5.007, 5.62, 11.145], [6.649, 9.293, 9.858], [5.556, 5.339, 5.012], [1.045, 4.351, 5.673], [4.298, 9.988, 9.671], [8.348, 3.036, 8.013], [1.243, 9.675, 5.286], [7.342, 4.639, 10.014], [0.9, 6.468, 10.752], [0.204, 8.68, 6.063], [4.542, 8.138, 11.433], [7.631, 10.306, 12.557], [1.374, 2.568, 15.302], [0.893, 7.843, 9.886], [4.457, 6.346, 7.132], [8.258, 0.942, 11.5], [3.816, 6.766, 10.973], [7.862, 9.688, 6.232], [9.864, 2.401, 5.976], [0.777, 4.926, 10.085], [4.021, 10.445, 8.172], [7.293, 3.114, 5.564], [2.915, 6.08, 5.039], [0.775, 3.298, 9.636], [3.371, 5.82, 8.194], [4.822, 3.277, 6.483], [7.117, 3.914, 8.593], [9.732, 10.236, 9.675], [1.555, 5.878, 5.928], [6.516, 5.934, 10.556], [3.652, 4.265, 8.612], [3.831, 10.454, 5.052], [1.917, 5.953, 7.51], [3.85, 1.557, 8.262], [6.113, 4.17, 6.011], [1.936, 0.884, 11.018], [6.357, 6.88, 9.239], [10.092, 6.674, 11.726], [7.69, 0.228, 14.041], [1.891, 1.73, 5.905], [5.171, 9.845, 7.19], [1.958, 2.483, 10.413], [8.015, 0.734, 6.721], [0.844, 2.901, 6.409], [8.724, 7.53, 11.405], [9.223, 9.119, 5.554], [2.683, 10.059, 7.336], [0.941, 3.118, 8.023], [0.539, 9.322, 9.234], [7.348, 8.165, 8.973], [2.395, 0.167, 5.85], [2.342, 6.421, 11.611], [8.469, 8.899, 12.183], [8.362, 2.306, 6.542], [1.718, 10.342, 9.719], [4.749, 7.971, 5.133], [0.517, 7.113, 5.671], [4.431, 6.442, 5.518], [8.706, 7.708, 9.762], [0.293, 8.938, 7.67], [9.907, 2.515, 10.111], [5.069, 9.499, 5.591], [9.156, 4.015, 16.329], [6.461, 2.134, 19.82], [0.584, 4.148, 16.542], [3.748, 9.177, 22.197], [4.866, 7.429, 22.486], [6.231, 0.426, 23.958], [5.279, 9.184, 18.193], [3.747, 5.682, 22.198], [4.864, 0.428, 22.483], [2.842, 7.531, 16.866], [9.545, 7.317, 16.494], [7.529, 9.171, 23.587], [3.748, 2.18, 22.196], [0.115, 7.386, 20.246], [8.999, 5.675, 22.198], [6.275, 2.172, 22.0], [8.674, 0.422, 24.009], [10.216, 3.929, 20.318], [9.194, 7.469, 18.524], [2.281, 9.176, 23.591], [1.128, 5.476, 19.945], [3.424, 3.93, 24.01], [5.259, 5.692, 18.228], [7.483, 0.478, 20.089], [8.673, 3.92, 24.008], [4.863, 3.93, 22.484], [8.678, 7.424, 24.015], [7.526, 2.171, 23.584], [3.955, 0.234, 18.603], [7.8, 7.419, 20.203], [3.163, 0.602, 11.924], [2.278, 2.178, 23.586], [4.069, 7.472, 18.471], [0.982, 3.928, 23.96], [9.0, 9.171, 22.197], [1.107, 9.333, 19.813], [1.027, 8.68, 14.939], [10.118, 7.423, 22.489], [10.114, 3.923, 22.484], [1.029, 9.167, 22.006], [7.529, 5.672, 23.587], [10.398, 0.397, 20.359], [6.726, 9.19, 19.804], [3.43, 7.43, 24.017], [0.875, 2.144, 19.853], [7.589, 2.383, 18.133], [2.265, 3.659, 19.882], [4.965, 0.48, 20.302], [6.277, 9.17, 22.002], [6.236, 7.424, 23.96], [3.911, 4.176, 18.821], [0.11, 2.678, 18.079], [6.232, 3.926, 23.958], [2.278, 5.678, 23.59], [2.082, 0.726, 19.126], [1.025, 2.172, 22.002], [7.568, 3.918, 20.131], [8.845, 3.832, 18.502], [6.276, 5.673, 22.002], [4.288, 2.762, 14.682], [1.026, 5.672, 22.004], [8.043, 5.718, 18.344], [2.895, 6.018, 19.29], [3.424, 0.429, 24.008], [8.998, 2.171, 22.194], [2.999, 8.942, 19.398], [0.987, 7.423, 23.965], [0.983, 0.428, 23.959], [8.044, 8.993, 18.248], [6.619, 5.761, 19.916], [5.211, 7.408, 20.285], [10.114, 0.422, 22.484], [0.277, 5.461, 18.135], [6.877, 2.227, 15.649], [2.778, 3.864, 17.09], [7.266, 6.156, 15.793], [0.489, 8.651, 18.049], [3.448, 0.609, 16.563], [5.097, 3.995, 20.383], [3.54, 9.449, 14.305], [4.724, 2.259, 18.346], [1.065, 5.707, 15.37], [6.007, 10.202, 12.054], [9.543, 0.12, 16.464], [0.712, 3.948, 13.1], [0.956, 7.482, 16.22], [3.115, 2.349, 15.97], [5.037, 2.506, 12.06]]}, "run_times": ["melt and quench of 2 cells with the learned potential PET-MAD, 64 runs (160 atoms): 2,134 to 6,205 s each on 4 vCPUs (AMD EPYC, Intel Xeon).", "r²SCAN relaxation, 126 runs (160 atoms): 122 to 906 s each on 16 vCPUs (AMD EPYC, Intel Xeon).", "HSE06 single point, 4 runs (160 atoms): 405 to 897 s each on 16 vCPUs (AMD EPYC, Intel Xeon)."]}